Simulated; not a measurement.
{"formula": "YRuCu", "space_group": "Cmcm", "property": "optical response and colour of a metal", "method": {"name": "r²SCAN", "program": "dft", "known_error": "In our tests on 21 metals, its reflectance near 633 nm missed the measured one by 4 percentage points in the median, but by 19 to 28 in copper, TiN and AuAl₂, and in an earlier test by 38 in VN."}, "notes": ["The spectrum is that of independent particles, without local fields or spin–orbit coupling. The free electrons' damping isn't calculated, but taken as 0.1 eV. The transitions between bands are smeared by 0.1 eV, and their lifetimes, which would smooth peaks and dips, are left out.", "A reflectance is a flat surface's at normal incidence, and the colour is that of its mirror reflection in daylight. They and ε are means over polarisations. The film is free-standing and has that mean ε, and the sunlight is AM1.5G. The sphere is far smaller than the wavelength, and a value for a range is a mean over photon energy.", "r²SCAN puts the filled d bands of Cu too high, so any transitions from them begin too low, in a true metal by some tenths of an eV.", "The lowest plasmon is taken as the first energy at which ε₁ rises through zero with an ε₂ under 2, or under 5 if that zero is sharp. The strongest peak of energy loss can lie far higher. Over 8 eV ε₁ often grazes zero, so the plasmon can be many eV wide, and another zero could have counted. Its energy hasn't been tested against measurement."], "structure": {"cell": {"a": 4.338, "b": 9.512, "c": 5.125}, "sites": [["Y", "4c", 0, 0.2918, 0.25], ["Ru", "4a", 0, 0, 0], ["Cu", "4c", 0, 0.5753, 0.25]], "relaxed_in": "r²SCAN", "starting_structure": "a calculated one from the Alexandria database"}, "values": {"unscreened_plasma_energy_of_free_electrons_eV": 4.38, "least_unscreened_plasma_energy_over_polarisations_eV": 3.7, "polarisation_of_plasmon_and_onset": "along c", "lowest_plasmon_eV": 12.53, "interband_onset_eV": null, "reflectance_percent": {"450 nm": 57, "550 nm": 57, "633 nm": 60, "650 nm": 61}, "permittivity_at_633_nm": {"ε1": -4.4, "ε2": 20}, "interband_ε2": {"0.5 eV": 54, "0.75 eV": 35, "1 eV": 33, "1.25 eV": 38, "1.5 eV": 31, "2 eV": 19, "3 eV": 14, "5 eV": 7.7}, "plasmonic_quality_−ε1/ε2_at_633_nm": 0.22, "colour_CIELAB": {"L*": 81, "a*": 1, "b*": 1, "C*": 2}, "sunlight_absorbed_by_an_opaque_piece_percent": 39, "daylight_through_a_10_nm_film_percent": 24, "width_of_hyperbolic_range_eV": 0.0, "absorption_of_a_small_sphere_in_water_um2_per_um3": {"400 to 700 nm": 14, "700 to 1350 nm": 4.5}, "mean_interband_ε2_from_800_to_2500_nm": 36}, "ground_state": {"method": "r²SCAN", "program": "dft", "energy_above_hull_meV_per_atom": 69, "magnetic_order": "none"}, "notes_on_the_results": {"notes": ["The free electrons' plasma energy is 4.38 eV (4.0 along a, 3.7 along b and 5.3 along c). The plasmon is given for light polarised along c, where the crystal conducts best. That polarisation's ε₁ first rises through zero at 9.09 eV, but with an ε₂ of 2.5 that is too damped to count as a plasmon. With such a loss a zero counts only if its width is under a fifth of its energy, and this one's width is 2.82 eV. The lowest zero that is sharp, or has little loss, is the plasmon at 12.53 eV.", "For light polarised along c, the ε₂ of the transitions between bands is already over 1 at 0.3 eV, the lowest energy that is looked at, so no onset is given. A clear window, in which it stays under 1 just above the plasmon, is looked for only where the plasmon lies under 5 eV.", "At 633 nm, by axis, ε is −8.2 + 20i along a, 11 + 18i along b and −16 + 21i along c. Depending on the polarisation, it reflects 63% along a, 47% along b and 72% along c, a contrast of 25 points.", "The absorption of a small sphere of it in water has no strong, clear peak between 0.5 and 5 eV, but rises to 73 μm² per μm³ by 5 eV. The sphere's plasmon needs ε₁ near −3.5 and a small ε₂.", "From 0.80 eV to 3.11 eV, ε₁ is negative for one polarisation and positive for another. But to count as hyperbolic it has to be larger in size than ε₂ in both, and no such range is 0.05 eV wide. Within that stretch it comes nearest at 1.84 eV, where ε is −8.6 + 23i along a, 12 + 16i along b and −18 + 25i along c.", "The remaining notes are on the crystal's structure and ground state.", "The crystal lies 69 meV per atom above another structure of this formula, one from Alexandria in space group Imma."]}, "run_times": {"this_property": ["r²SCAN single point with independent-particle optics (6 atoms, 640 k-points, 320-point k-mesh for the optics, 100 bands, k·p interpolation between the k-points): 1.7 min on 4 vCPUs (Intel Xeon)."]}}